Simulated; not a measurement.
{"film": "amorphous In–Zn oxide (In:Zn = 1:3)", "defect": "one added O", "series": "Added O atoms in amorphous In–Zn oxide (In:Zn = 1:3), from site to site", "method": "Plane-wave PAW DFT in our DFT code, at the one k-point (¼, ¼, ¼) and at the film's own fixed lattice. r²SCAN found the structures, with the middle of a smooth cutoff at 330 eV in the searches and then at 540 eV. HSE06, DD-PBE0 and HISS are single points at those structures, at 510 eV. DD-PBE0 has 1/ε∞ = 0.252 of exact exchange, by the film's calculated ε∞, and HISS is a double range-separated hybrid. An even number of electrons was relaxed without spin, and then tested for a lower magnetic state in r²SCAN, but in the hybrids only at a peroxide's saddles with a narrow gap. \"HSE06, relaxed\" is no single point, but has each structure converged again in HSE06. At each charge DFT relaxed starting structures about the site. Where a first round of those gave a form of the wanted sort, with an even number of electrons, a learned potential proposed more. The lowest form of that sort was taken, which needn't be the lowest in the cell. Where hops were searched, it then settled, step by step, into any lower minimum that it reaches with its charge kept, either over less than 0.2 eV or, if that minimum is no hop away, by a way no higher than its lowest hop. The film wasn't annealed about it. At −2 the added O is an oxide ion like the rest, and is taken to be the one that is left over when all O are matched to the perfect film's sites by the least movement. At 0 two O are bonded, as a peroxide. The first starts lay within about 3.5 Å of the chosen O, and were followed wherever they relaxed to. The charge −1, which has one hole within 4.2 Å of the added O, was searched from their forms. A single hole counts as trapped if two atoms have at least 0.45 of its spin in r²SCAN, by Hirshfeld's moments. r²SCAN tends to spread a hole, and to distort the film too little about it. It may find none where a hybrid would, and the hybrids' single points may bind one too weakly. That, or a missed form, would make the correlation energy U too low. So a hole was also relaxed in HSE06 directly, with the metals pushed back from one O near the defect, and the spin set there. It began from r²SCAN's lowest minimum, or from the form with no hole, and r²SCAN's starts may include its result. In \"HSE06, relaxed\", levels and comparisons between sites take the lower of the two forms, unless that hole went over 4.2 Å away. Where it's over 0.1 eV the lower, those comparisons leave out the other methods' values that involve this charge, as a film's means always do. They leave out those values in every method where HSE06's hole didn't stay at the defect, and r²SCAN's lies over 0.2 eV above one that spread or went elsewhere. A formation energy has the Fermi level at the same method's conduction edge, counts O from ½O₂ at rest, and has Kumagai and Oba's correction for a charge's images. A level (q/q′) is the Fermi level at which those charges' lowest forms tie. Unless they say otherwise, levels are counted from the same method's conduction edge in the perfect cell, with its atoms at rest, so a positive one is in the band. The valence edge is that cell's highest filled level, and a level under it means that the holes would rather be in the band. Two charges' forms may lie at different places, and what is calculated from both then includes the energy of that move. The edges are from a 2×2×2 mesh through Γ. Electrons that spread over more than a quarter of the atoms are the band's, and give no value. Atoms' charges and spins, lengths and harmonic wavenumbers are r²SCAN's, the last with all but the defect's own atoms held. A free energy adds the ideal gases, those atoms' modes and an O₂'s spin states, less the chosen O's three modes for each O of the film that those atoms include or replace, and no other change in the film's vibrations or edges. To see whether the glass itself had relaxed, each of r²SCAN's forms was undone and relaxed, which can miss a gain. A form one hop away wasn't, and may include one. It's the end of a hop that was recorded, and others may end lower. In, Ga and Zn count as bonded to O, F or N within 2.65, 2.35 and 2.5 Å, and to Cl within 0.35 more. Two anions are bonded within 2.1 Å, or 2.3 with Cl. A metal's count of O leaves out an added O₂. Its bond to O is broken or made if it passes that length by 0.15 Å on both sides. Coordinates are in Å from the middle of the defect's anions, or from the O that has most of a lone hole, as are a form's distances to the chosen site and to other forms. The film's change leaves out any atom that is added or taken out, with its bonds.", "film's_making": "The film is modelled by 7 cubic, periodic and stoichiometric cells of 153 atoms, with no surface and no hydrogen of their own. A learned potential cooled each from a melt, at 30 K/ps from 1,900 to 700 K, at no pressure. Most compositions were cooled more slowly, but those like this one then tend to crystallise. 3 more of this film's cells were dropped for beginning to crystallise. r²SCAN relaxed the cells to zero pressure, though a cube keeps a shear stress of about 1 GPa, and aged them: it put a vacancy (neutral, and +2) or a proton at each O, or a hydride beside each metal atom, relaxed, undid that and relaxed again, and kept any form that was over 0.04 eV lower with no O–O or metal–metal bond. A wider search can still find lower ones. A sputtered or ALD film isn't made so, and its structure may differ.", "known_errors": "At 30 sites of ten such defects in three compositions, r²SCAN's search was repeated with up to twice the starts and other random shakes. Of their 55 forms, 51 kept their energy within 0.05 eV. The other four differed by 0.3 to 0.5 eV (20 to 35% of r²SCAN's mean gap), two each way, so a search can miss a lower form. In cells four times as large, relaxed again in r²SCAN at the lower cutoff and with no new search, 55 formation energies moved by 0.13 eV, and 39 levels by 0.12 (root mean squares; both about 9% of that gap). Those of charged added O, of two holes and of two trapped electrons moved by up to 0.5. At the same structures, 16 r²SCAN levels differed in VASP by 0.04 eV, and 47 formation energies by 0.08 (root mean squares; 3 and 6% of that gap). From each method's conduction edge, 27 two-electron levels of added O, and of N, F or Cl in an O's place, lay on average 0.60 eV higher in r²SCAN than in the RPA with G₀W₀'s edge, and 0.42 higher in HSE06 (20 and 14% of G₀W₀'s gap). DD-PBE0's and HISS's differed from the RPA's by 2 and 4% of it (root mean squares).", "lab_check": "No energy or level of this defect in an amorphous film was compared with a measurement, so those and their trends with composition are unchecked. We found no sound measured energy of a peroxide of In, Ga or Zn. In crystals, the enthalpies of making Li₂O₂, SrO₂ and BaO₂ from their metals' oxides and O₂ were compared with measured ones, at 298 K and with r²SCAN's harmonic modes. HSE06's were too high by 0.29 eV for each added O (a root mean square; 49% of their size), which misses our bar of 0.2 eV, DD-PBE0's by 49%, HISS's by 41% and r²SCAN's by 27%. HSE06's changes between metals were off by 17% of the measured changes, within our bar of 50%. HSE06's gap of amorphous InGaZnO₄ is 21% under measured ones, and DD-PBE0's and HISS's are 8 to 9% over.", "cell": {"atoms": "In18 Zn54 O81", "side_Å": 12.4, "film's_density_g/cm³": 6.03}, "site": "cell 5, site 138, an O that was chosen at random, apart from its cell's others", "cell's_gap_eV": {"r²SCAN": 1.01, "HSE06": 2.14, "DD-PBE0": 2.84, "HISS": 3.02, "HSE06, relaxed": 2.17}, "calculated_static_permittivity_in_the_correction": 13.3, "charges": [{"charge": "0", "starting_structures": "33", "it_is": "a peroxide ion", "bonds": ["O–O at 1.488 Å"], "its_anions": [{"atom": "O", "its_metals_(and_how_many_O_each_has)": "Zn at 1.94 Å (4 O), In at 2.17 Å (5 O)", "Bader_charge_e": -0.68}, {"atom": "O", "its_metals_(and_how_many_O_each_has)": "Zn at 1.98 Å (4 O), In at 2.24 Å (6 O), In at 2.63 Å (6 O)", "Bader_charge_e": -0.74}], "from_the_chosen_site_Å": 2.93, "film's_change": {"furthest_move": "O by 0.72 Å", "move_over_0.5_Å": "1 O", "bonds_broken": "1 Zn–O", "bonds_made": "1 Zn–O"}, "atoms_within_3.5_Å_xyz": "O 0.47 0.10 0.57; O -0.47 -0.10 -0.57; Zn -0.65 0.86 1.95; In 1.95 1.03 -0.71; Zn -2.10 -1.04 0.06; In -1.25 1.87 -1.29; O -2.18 -0.34 1.95; O 1.89 -0.74 -2.14; O -1.12 2.64 0.74; O 0.77 2.46 -1.59; In 0.03 -0.74 -3.07; O 3.17 -0.48 -0.02; O -3.14 0.28 -1.01; O -1.59 -1.97 -2.28; O 2.04 2.06 1.82; Zn 2.81 -1.02 1.79", "its_own_atoms'_wavenumbers_cm⁻¹": [862, 531, 434, 321, 274, 247], "formation_energy_eV": {"r²SCAN": 0.78, "HSE06": 0.95, "DD-PBE0": 0.94, "HISS": 0.8, "HSE06, relaxed": 0.93}, "to_add_for_a_free_energy_eV": {"against": "0.2 bar of O₂"}}, {"charge": "−1", "starting_structures": "9, of which 8 spread the hole over many atoms", "its_anions": [{"atom": "O", "its_metals_(and_how_many_O_each_has)": "Zn at 1.88 Å (4 O), Zn at 2.12 Å (5 O), In at 2.15 Å (6 O)", "Bader_charge_e": -0.96, "spin": 0.52}], "atoms_with_at_least_0.1_of_the_hole's_spin": [{"atom": "O", "its_metals_(and_how_many_O_each_has)": "Zn at 1.88 Å (4 O), Zn at 2.12 Å (5 O), In at 2.15 Å (6 O)", "Bader_charge_e": -0.96, "spin": 0.52, "is_the_defect's_own_atom": true}, {"atom": "O", "its_metals_(and_how_many_O_each_has)": "Zn at 1.89 Å (4 O), Zn at 1.96 Å (4 O), Zn at 1.99 Å (4 O)", "Bader_charge_e": -1.06, "spin": 0.37, "from_the_first_Å": 2.21, "is_the_defect's_own_atom": false}], "from_the_chosen_site_Å": 3.72, "film's_change": {"furthest_move": "O by 0.91 Å", "move_over_0.5_Å": "2 O", "bonds_broken": "1 In–O and 1 Zn–O", "bonds_made": "1 In–O and 1 Zn–O"}, "atoms_within_3.5_Å_xyz": "O 0.00 0.00 0.00; Zn -1.73 0.29 0.67; Zn 1.48 -1.45 0.47; In 0.60 0.25 -2.05; O 0.97 1.75 0.94; O -1.47 -0.59 -2.14; O 2.04 -1.11 -1.38; O 0.93 -1.18 2.32; Zn -0.61 2.85 0.43; Zn 1.34 0.76 2.51; O -2.23 2.09 -0.54; O -2.13 1.40 2.22; O -3.25 -0.87 0.59; O -0.37 1.90 -2.90; Zn 2.28 2.64 -0.22", "formation_energy_eV": {"r²SCAN": 0.56, "HSE06": 0.76, "DD-PBE0": 0.44, "HISS": 0.26, "HSE06, relaxed": 0.73}, "of_which_the_images'_correction_in_r²SCAN_eV": 0.1, "the_hole_as_it_relaxed_in_HSE06_directly,_with_that_method's_lengths_and_spins": {"its_anions": [{"atom": "O", "its_metals_(and_how_many_O_each_has)": "Zn at 1.89 Å (4 O), Zn at 2.14 Å (5 O), In at 2.15 Å (6 O)", "spin": 0.55}], "atoms_with_at_least_0.1_of_the_hole's_spin": [{"atom": "O", "its_metals_(and_how_many_O_each_has)": "Zn at 1.89 Å (4 O), Zn at 2.14 Å (5 O), In at 2.15 Å (6 O)", "spin": 0.55, "is_the_defect's_own_atom": true}, {"atom": "O", "its_metals_(and_how_many_O_each_has)": "Zn at 1.90 Å (4 O), Zn at 1.96 Å (4 O), Zn at 1.99 Å (4 O)", "spin": 0.38, "from_the_first_Å": 2.16, "is_the_defect's_own_atom": false}], "from_the_chosen_site_Å": 3.73, "from_the_other_charges'_forms_Å": {"0": 1.8, "−2": 3.3}, "film's_change": {"furthest_move": "O by 0.91 Å", "move_over_0.5_Å": "2 O", "bonds_broken": "1 In–O and 1 Zn–O", "bonds_made": "1 In–O and 1 Zn–O"}, "formation_energy_eV": {"HSE06, relaxed": 0.73}}}, {"charge": "−2", "starting_structures": "48", "it_is": "an oxide ion", "its_anions": [{"atom": "O", "its_metals_(and_how_many_O_each_has)": "Zn at 2.08 Å (5 O), In at 2.11 Å (6 O), In at 2.12 Å (5 O), In at 2.17 Å (6 O)", "Bader_charge_e": -1.29}], "from_the_chosen_site_Å": 2.87, "film's_change": {"furthest_move": "O by 1.30 Å", "move_over_0.5_Å": "6 O, 2 In and 6 Zn", "bonds_broken": "5 In–O and 7 Zn–O", "bonds_made": "3 In–O and 5 Zn–O"}, "atoms_within_3.5_Å_xyz": "O 0.00 0.00 0.00; Zn -1.11 -1.21 1.28; In -0.29 2.07 0.29; In 1.89 -0.14 0.94; In 0.33 -1.42 -1.61; O -1.26 -0.08 -2.42; O 0.76 -1.44 2.23; O 1.90 1.95 0.56; O -1.11 -2.58 -0.45; O -2.78 -0.57 0.46; O -0.36 1.62 2.36; O 2.24 -1.74 -0.58; Zn 0.12 1.34 -2.77; O 1.60 0.00 -2.71; In -2.67 -1.52 -1.48; O 0.36 2.96 -1.67", "its_own_atoms'_wavenumbers_cm⁻¹": [546, 483, 379], "formation_energy_eV": {"r²SCAN": -0.25, "HSE06": -0.28, "DD-PBE0": -0.94, "HISS": -1.4, "HSE06, relaxed": -0.35}, "of_which_the_images'_correction_in_r²SCAN_eV": 0.34, "to_add_for_a_free_energy_eV": {"against": "0.2 bar of O₂"}}], "between_the_charges'_forms_in_r²SCAN_Å": {"0 and −1": 1.8, "0 and −2": 1.8, "−1 and −2": 3.3}, "levels_from_the_conduction_edge_eV": {"(0/−2)": {"r²SCAN": -0.52, "HSE06": -0.62, "DD-PBE0": -0.94, "HISS": -1.1, "HSE06, relaxed": -0.64}, "(0/−1)": {"r²SCAN": -0.22, "HSE06": -0.18, "DD-PBE0": -0.5, "HISS": -0.55, "HSE06, relaxed": -0.2}, "(−1/−2)": {"r²SCAN": -0.82, "HSE06": -1.05, "DD-PBE0": -1.38, "HISS": -1.66, "HSE06, relaxed": -1.08}}, "those_levels_over_the_valence_edge_eV": {"(0/−2)": {"r²SCAN": 0.49, "HSE06": 1.52, "DD-PBE0": 1.91, "HISS": 1.92, "HSE06, relaxed": 1.53}, "(0/−1)": {"r²SCAN": 0.79, "HSE06": 1.95, "DD-PBE0": 2.35, "HISS": 2.47, "HSE06, relaxed": 1.98}, "(−1/−2)": {"r²SCAN": 0.19, "HSE06": 1.09, "DD-PBE0": 1.46, "HISS": 1.36, "HSE06, relaxed": 1.09}}, "correlation_energy_U,_the_second_electron's_level_less_the_first's_eV": {"r²SCAN": -0.6, "HSE06": -0.86, "DD-PBE0": -0.88, "HISS": -1.11, "HSE06, relaxed": -0.88}, "stablest_of_these_charges_at_the_conduction_edge,_before_any_hop": {"r²SCAN": "−2", "HSE06": "−2", "DD-PBE0": "−2", "HISS": "−2", "HSE06, relaxed": "−2"}, "those_methods_agree_on_it": true, "notes": ["At charge −2, the film doesn't go back once the defect is undone, but in r²SCAN stays 0.81 eV over where it began."], "note_on_the_runs": "A run of rough relaxations has up to four, with the time of all and the steps of the longest.", "run_times": ["rough r²SCAN relaxations of a search, in our DFT code, 36 runs (153 to 154 atoms): 98 to 2,056 s each on 4 vCPUs (AMD EPYC, Intel Xeon).", "relaxations with a learned potential, and not DFT, 2 runs (154 atoms): 7 to 8 s each on one shared H100.", "r²SCAN relaxation and single point, in our DFT code, 5 runs (153 to 154 atoms): 126 to 542 s each on 8 vCPUs (AMD EPYC, Intel Xeon).", "single points in HSE06, DD-PBE0, HISS, with the search for lower states, in our DFT code, 3 runs (154 atoms): 511 to 4,213 s each on 16 vCPUs (AMD EPYC, Intel Xeon).", "HSE06 relaxation and single point, in our DFT code, 3 runs (154 atoms): 484 to 3,060 s each on 16 vCPUs (AMD EPYC, Intel Xeon).", "r²SCAN force constants by finite differences, in our DFT code, 3 runs (153 to 154 atoms): 235 to 1,726 s each on 8 vCPUs (AMD EPYC, Intel Xeon).", "HSE06 relaxation and single point, in our DFT code (154 atoms): 46 s on one H100.", "the molecule O₂ in each method, in our DFT code (2 atoms): 72 s on one H200.", "rough r²SCAN relaxations of a search, in our DFT code (153 atoms): 53 s on 8 vCPUs (AMD EPYC).", "single points in HSE06, DD-PBE0, HISS, with the search for lower states, in our DFT code (153 atoms): 40 s on one H200.", "HSE06 relaxation and single point, in our DFT code (153 atoms): 17 s on one H200.", "single points in r²SCAN, HSE06, DD-PBE0, HISS, with the search for lower states, in our DFT code (153 atoms): 93 s on one H200.", "single points in HSE06, with the search for lower states, in our DFT code (153 atoms): 32 s on one H200."]}